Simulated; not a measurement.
{"material": "amorphous Hf₅₇Ti₂₃Mg₂₀ oxide", "nominal_atomic_percent": {"Hf": 20.36, "Mg": 7.14, "O": 64.29, "Ti": 8.21}, "how_its_cells_were_made": "The learned potential PET-MAD-S 1.6 cooled 6 melts of about 98 atoms (starting temperature 4200 to 4500 K) at 93 to 98 K/ps, with its pressure corrected to DFT's, to 45% of their starting temperature, and then to 300 K in a few ps. VASP, in r²SCAN+rVV10 without spin, then relaxed each glass's atoms and volume at 0 K. Springs kept the hot anions from pairing. So fast a quench leaves more disorder than a real glass has, and the composition may really crystallise or unmix.", "cell": "Number 3 of 6. One cell's values scatter about the glass's.", "atoms_in_the_cell": {"Hf": 20, "Mg": 7, "O": 63, "Ti": 8}, "structure": {"method": "A learned potential's quench, last relaxed in r²SCAN+rVV10 by our DFT code.", "cubic_cell_side_angstrom": 10.437, "positions_angstrom": {"Hf": [[1.25, 0.12, 5.12], [9.45, 10.12, 2.83], [4.98, 1.24, 9.02], [6.19, 4.56, 10.05], [9.69, 5.32, 4.92], [9.98, 8.45, 10.2], [3.66, 4.07, 3.17], [1.87, 1.75, 8.51], [8.01, 2.62, 7.87], [5.79, 8.05, 9.82], [0.71, 7.28, 7.32], [8.79, 9.55, 6.32], [8.07, 6.7, 7.81], [7.71, 7.12, 1.86], [2.51, 4.57, 10.11], [3.69, 9.79, 3.24], [0.13, 4.01, 2.16], [2.66, 9.11, 10.06], [2.18, 1.58, 1.62], [6.91, 7.53, 4.82]], "Mg": [[4.54, 6.82, 1.96], [4.06, 9.51, 6.93], [8.6, 2.28, 4.97], [0.94, 7.54, 2.56], [2.64, 4.2, 6.16], [7.39, 4.28, 2.95], [0.19, 4.13, 7.58]], "O": [[3.05, 5.45, 4.53], [4.15, 3.01, 5.1], [0.37, 9.14, 6.3], [1.81, 3.31, 3.02], [8.54, 6.94, 10.14], [4.36, 5.02, 9.43], [3.26, 0.12, 8.56], [8.07, 6.23, 3.77], [0.07, 1.42, 1.97], [7.06, 5.75, 6.13], [8.54, 5.27, 1.51], [10.23, 2.39, 8.61], [9.33, 10.22, 0.44], [8.21, 9.11, 4.38], [6.81, 2.42, 3.87], [6.55, 3.07, 6.25], [2.29, 6.25, 8.9], [9.42, 8.17, 1.92], [4.33, 5.08, 6.81], [0.61, 5.4, 0.49], [3.06, 9.38, 5.19], [6.16, 9.95, 9.15], [7.96, 4.58, 8.95], [7.6, 0.69, 2.06], [1.1, 8.59, 8.81], [5.6, 4.91, 3.83], [1.29, 8.24, 0.78], [10.03, 5.87, 8.44], [0.38, 5.75, 3.31], [1.37, 3.08, 0.5], [3.45, 5.14, 1.5], [2.04, 3.76, 8.13], [9.37, 6.98, 6.12], [1.73, 1.46, 6.54], [8.17, 1.44, 9.59], [4.18, 8.2, 8.44], [5.68, 1.05, 0.53], [6.12, 6.29, 0.77], [6.4, 3.49, 1.36], [7.18, 8.36, 6.69], [8.16, 0.98, 6.7], [9.09, 8.5, 8.24], [9.12, 3.68, 6.4], [3.47, 2.39, 9.75], [1.23, 0.64, 10.15], [4.14, 2.32, 2.22], [3.14, 7.78, 3.12], [6.11, 2.86, 8.78], [5.09, 0.83, 6.83], [9.22, 3.68, 3.69], [3.2, 10.27, 1.3], [4.17, 8.05, 0.49], [6.16, 6.5, 8.58], [4.96, 7.5, 5.46], [6.06, 7.78, 2.99], [9.34, 3.32, 0.55], [9.79, 0.73, 4.63], [2.6, 7.26, 6.64], [7.12, 8.79, 0.73], [2.4, 0.82, 3.55], [0.89, 5.26, 6.13], [0.7, 9.28, 3.48], [5.25, 0.45, 3.84]], "Ti": [[9.36, 5.17, 10.25], [6.01, 1.85, 2.24], [3.91, 6.38, 8.08], [5.44, 1.73, 5.29], [7.33, 0.13, 0.25], [3.31, 7.22, 4.93], [9.94, 1.65, 10.44], [5.7, 4.62, 5.67]]}}, "density": {"method": "The volume that VASP's r²SCAN+rVV10 gave after the learned potential's quench.", "known_error": "It was 4% from the measured density (root mean square) in 45 oxide glasses and dense films.", "g_per_cm3": 7.49}, "thermal_conductivity": {"method": "Calculated by the harmonic theory of Allen and Feldman, in r²SCAN+rVV10 without spin, by our plane-wave PAW DFT code. That relaxed the cell's atoms again at its volume, to 0.003 eV/Å, and found its force constants by perturbation theory, at 500 eV and Γ. They were interpolated to 4×4×4 wavevectors, with the long-ranged forces of the Born charges. A mode's diffusivity sums its couplings to the others by the heat flux, and we gave that sum's delta function a Gaussian's standard deviation of 1.2 meV, which is four spacings of the lower half of the modes. The modes have Bose–Einstein statistics, and the structure is frozen at every temperature. Anharmonicity, the long free paths of sound waves, any electrons' heat and a film's interfaces are left out.", "known_error": "It usually reads low, and it failed its check on films. For about 55 bulk oxide glasses at room temperature, it gave a median 0.8 of the measured value, and 0.65 to 1.1 for eight in ten. About a quarter of those were measured as diffusivities, which we multiplied by our own heat capacities. For 19 oxide and nitride films the median was 0.8 too, but that range was 0.5 to 1.6, and it predicted the changes between one laboratory's films no better than assuming none. In–Zn and In–Ga–Zn oxides read 0.45 to 0.75, and no oxide of Hf or Zr could be checked. Other temperatures are nearly unchecked, and the cold values can be much lower still, as Si₃N₄'s was at 100 K.", "at_300_k_w_per_m_k": 0.866, "along_x_y_and_z_at_300_k_w_per_m_k": [0.827, 0.85, 0.921], "by_temperature_w_per_m_k": {"100 K": 0.383, "150 K": 0.557, "200 K": 0.693, "250 K": 0.794, "300 K": 0.866, "400 K": 0.957, "500 K": 1.01, "600 K": 1.04}}, "dielectric_response": {"method": "Perturbation theory in r²SCAN+rVV10 by our DFT code, on a shifted 2×2×2 mesh, with the ions' part from the harmonic modes at Γ. One soft mode can dominate that part in a cell.", "known_error": "These weren't themselves checked against measurements. In 356 oxide cells both constants were a median 2% above those of a method in VASP, whose static constant erred by about 25% against measured oxides. That one was 1.6 to 1.8 times too high for five of nine films with much La or Zr, and only 0.4 to 0.6 of the four highest measured constants, those of Nb₂O₅, SrTa₂O₆, LaLuO₃ and a bismuth borate.", "electronic_dielectric_constant": 4.49, "static_dielectric_constant": 19.9, "mean_born_charges_e": {"Hf": 5.01, "Mg": 2.24, "O": -2.44, "Ti": 4.69}}, "run_times": ["r²SCAN+rVV10 relaxation, perturbation theory with a field and Allen–Feldman sums in our DFT code (98 atoms): 590 s on 16 vCPUs (AMD EPYC)."]}